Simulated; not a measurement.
{"formula": "Ca2SiSe4", "space_group": "Pnma", "property": "point defect", "of": {"defect": "Co on Ca's site", "site": ["Ca", "4a", 0, 0, 0]}, "method": {"name": "HSE06 supercell at one k-point, with the atoms held where r²SCAN+rVV10 left them after a search in PBEsol, and corrected for its size", "program": "VASP 6.6.1, with our DFT code for the band gap and the permittivities, and pydefect 0.10.1 for the correction", "known_error": "Twelve levels of V to Ni in five semiconductors, none an oxide or halide, lay 0.2 eV too near the valence band on average and up to 0.75."}, "notes": ["Charges from +3 to −1 were calculated, in a supercell of 56 atoms whose images lie 10.7 Å apart. There, at one mean-value k-point, away from Γ, VASP relaxed 27 defect structures with PBEsol, and then, with r²SCAN+rVV10, the best at each charge that the defect held. A relaxation stops, often at its first step in the second functional, once it is predicted to gain under 4 meV more in the first or 8 meV in the second, and that gain is counted. One that runs out of steps may have up to 50 meV left. The size correction (after Kumagai and Oba) uses a static permittivity of 7.8 to 8.6 by axis. Of two sites it is on the one that is lowest at a charge of +1, by 0.84 eV in PBEsol. Its other charges were started only there, and on another site its levels may differ.", "VASP then ran HSE06 on four of the defect's structures and on the perfect cell, with the atoms held. Those are the states that were stable in r²SCAN or might become so, with any other spin that lay lowest in PBEsol but that neither of the two could hold, and the hybrid hasn't tested any other charge. The valence-band top is the perfect cell's highest level, moved by r²SCAN's step from its k-point to the true top, and the gap of 3.5 eV is HSE06's by our DFT code.", "Where Co has a partly filled d or f shell, its levels are less sure, since its structures and spins come from semilocal functionals, and a hybrid too can misplace such a shell.", "Only the nearest neighbours are listed, so longer bonds may be left out.", "The remaining notes are on the crystal's structure and ground state.", "The gap in r²SCAN+rVV10 is typically 20 to 30% too narrow, by our tests."], "caution": "Some of these results are doubtful; see the notes after them.", "values": {"host_band_gap_eV": 3.46, "stable_charges": [1, 0, -1], "transition_levels": [{"charges": "+1/0", "above_valence_band_eV": 0.27, "below_conduction_band_eV": 3.19}, {"charges": "0/-1", "above_valence_band_eV": 2.71, "below_conduction_band_eV": 0.74}]}, "structure": {"cell": {"a": 14.038, "b": 8.527, "c": 6.521}, "sites": [["Ca", "4a", 0, 0, 0], ["Ca", "4c", 0.2275, 0.25, 0.4767], ["Si", "4c", 0.4074, 0.25, 0.9005], ["Se", "4c", 0.0586, 0.25, 0.7297], ["Se", "4c", 0.4085, 0.25, 0.2464], ["Se", "8d", 0.1702, 0.5399, 0.2606]], "relaxed_in": "r²SCAN+rVV10", "starting_structure": "a calculated one from the Materials Project"}, "ground_state": {"method": "r²SCAN+rVV10", "program": "our DFT code", "energy_above_hull_meV_per_atom": 8, "magnetic_order": "none"}, "notes_on_the_results": {"notes": ["As the Fermi level rises through the gap, the defect's charge goes from +1 to 0, then −1. (+1/0) lies 0.27 eV above the valence-band top and 3.19 eV below the conduction-band bottom. (0/−1) lies 2.71 eV above the valence-band top and 0.74 eV below the conduction-band bottom.", "Counting from the valence-band top, the study from r²SCAN+rVV10's energies, in the same gap, has (+1/0) at 0.62 eV; (0/−1) at 2.38 eV.", "At a charge of +1, with two unpaired electrons and 84% of the atoms' spin on one Co, it has 6 Se at 2.46 to 2.86 Å, where Ca had 6 Se at 2.89 to 2.99 Å. At a charge of 0, with three unpaired electrons and 93% of the atoms' spin on one Co, it has 6 Se at 2.60 to 2.81 Å, where Ca had 6 Se at 2.89 to 2.99 Å. At a charge of −1, with two unpaired electrons and 97% of the atoms' spin on one Co, it has 6 Se at 2.59 to 2.83 Å, where Ca had 6 Se at 2.89 to 2.99 Å.", "In r²SCAN another spin lay about as low at a charge of +1. The hybrid may not have been run with that spin, so such a charge may be more stable than it seems here.", "HSE06 often makes so wide a gap too narrow, by a few tenths of an eV or, in the widest, by over 2 eV, so levels may lie further from one edge or both than is given, and one just inside the true gap may be missed.", "The remaining notes are on the crystal's structure and ground state.", "Learned potentials relaxed some other structures of this formula and put them higher, and DFT didn't calculate them, so one may still be lower."]}, "run_times": {"this_property": ["Our DFT code, r²SCAN single point (28 atoms, 12 k-points): 21 s on 4 vCPUs (AMD EPYC).", "Our DFT code, r²SCAN single point (28 atoms, 48 k-points): 18 s on 16 vCPUs (AMD EPYC).", "Our DFT code, r²SCAN single point with band energies, 3 runs (28 atoms, 12 k-points): from 12 s (bands at 12 k-points) to 42 s (bands at 80 k-points) on 16 vCPUs (AMD EPYC), summing to 78 s.", "Our DFT code, HSE06 single point with band energies (28 atoms, 18 k-points, bands at 3 k-points): 4.7 min on 32 vCPUs (AMD EPYC).", "Our DFT code, r²SCAN single point with band energies (28 atoms, 30 k-points, bands at 4 k-points): 15 s on 16 vCPUs (AMD EPYC).", "Our DFT code, r²SCAN DFPT Γ-point phonons, permittivity and Born charges with their ground state (28 atoms, 24 k-points, further k-points of its own for the field's response): 3.1 min on 16 vCPUs (AMD EPYC).", "pydefect, finite-size charge corrections, 31 runs: 2 to 3 s each on 4 vCPUs, summing to 88 s.", "Its runs, timed or not, include those on the perfect crystal, and the semilocal search for the defect's structures."]}}